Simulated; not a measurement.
{"formula": "SrMgIn2I6", "space_group": "R3", "property": "relaxed structure and formation energy", "method": {"name": "r²SCAN+rVV10", "program": "our DFT code"}, "notes": ["A learned potential took the relaxation's first steps, and DFT finished it. No distortion of lower symmetry was looked for, except any that an order of spins or orbitals brings, so the crystal may be unstable against one.", "The values with spin–orbit coupling rest on a further run, with no atom moved. All the others leave it out. In our tests on six compounds, our DFT code and VASP differed by 0.01 eV per atom on average in the coupling's effect on the formation energy.", "The hull is built from a list of measured and predicted phases of these elements, in the same method. Most of those were relaxed by a learned potential and then loosely by DFT, which in a few left the potential's cell as it was.", "A label such as In1 counts that element's sites, in the structure's order.", "Our list of phases has no other structure of this formula, so none was compared.", "The gap of a halide in r²SCAN+rVV10 is typically 25 to 35% too narrow, by our tests.", "With spin–orbit coupling a gap in r²SCAN+rVV10 is usually too narrow, so it needn't be nearer the real one than the gap without."], "structure": {"cell": {"a": 8.371, "c": 20.461}, "sites": [["Sr", "3a", 0, 0, 0], ["Mg", "3a", 0, 0, 0.498], ["In", "3a", 0, 0, 0.2872], ["In", "3a", 0, 0, 0.7911], ["I", "9b", 0.014, 0.4092, 0.2405], ["I", "9b", 0.0785, 0.7128, 0.0781]], "relaxed_in": "r²SCAN+rVV10", "before_relaxation": {"source": "a calculated one from the Alexandria database", "space_group": "R3", "cell": {"a": 8.408, "c": 21.398}, "sites": [["Sr", "3a", 0, 0, 0], ["Mg", "3a", 0, 0, 0.4987], ["In", "3a", 0, 0, 0.2961], ["In", "3a", 0, 0, 0.7984], ["I", "9b", 0.0127, 0.4063, 0.2398], ["I", "9b", 0.0767, 0.7141, 0.0806]]}}, "values": {"formation_energy_eV_per_atom": -1.081, "energy_above_hull_meV_per_atom": 77, "cohesive_energy_eV_per_atom": 2.86, "band_gap_eV": 3.23, "gap_is_direct": false, "least_direct_gap_eV": 3.24, "density_g_per_cm3": 4.42, "volume_Å3_per_atom": 41.39, "magnetic_order": "none", "formation_energy_with_spin_orbit_eV_per_atom": -1.063, "band_gap_with_spin_orbit_eV": 3.09, "least_direct_gap_with_spin_orbit_eV": 3.17, "dimensions_of_bonding": 3, "is_polar": true, "nearest_neighbours_Å": {"Mg–I": 2.9, "Sr–I": 3.22, "In–I": 3.45}, "neighbours": {"Sr": "6 I (3 at 3.22 and 3 at 3.26 Å) [SrI₆ octahedron, angles 86 to 97°]", "Mg": "6 I (3 at 2.90 and 3 at 2.94 Å) [MgI₆ octahedron, angles 87 to 94°]", "In1": "6 I (3 at 3.46 and 3 at 3.50 Å)", "In2": "6 I (3 at 3.45 and 3 at 3.56 Å)", "I1": "1 Mg at 2.90 Å, 1 Sr at 3.26 Å and 2 In at 3.50 and 3.56 Å", "I2": "1 Mg at 2.94 Å, 1 Sr at 3.22 Å and 2 In at 3.45 and 3.46 Å"}, "lowest_mixture_of_other_formulas": [{"formula": "InI", "space_group": "Cmcm", "share_of_atoms": 0.4, "formation_energy_eV_per_atom": -0.522, "structure_is_from": "the Materials Project"}, {"formula": "MgI2", "space_group": "P-3m1", "share_of_atoms": 0.3, "formation_energy_eV_per_atom": -1.223, "structure_is_from": "the Materials Project"}, {"formula": "SrI2", "space_group": "Pnma", "share_of_atoms": 0.3, "formation_energy_eV_per_atom": -1.944, "structure_is_from": "the Materials Project"}], "energy_above_that_mixture_meV_per_atom": 77}, "notes_on_the_results": {"notes": ["Through its 6 I, Sr shares a face with 1 In, edges with 3 In, and corners with 6 Mg and 3 In. Through its 6 I, Mg shares a face with 1 In, edges with 3 In, and corners with 6 Sr and 3 In. Through its 6 I, In1 shares a face with 1 Mg, edges with 3 Sr, and corners with 3 Mg and 6 In (In–I–In 113 to 119°). Through its 6 I, In2 shares a face with 1 Sr, edges with 3 Mg, and corners with 3 Sr and 6 In (In–I–In 113 to 119°).", "The formation energy is relative to fcc Sr (ferromagnetic in r²SCAN+rVV10, unlike the real metal; the moments lower that metal by about 8 meV per Sr atom), hcp Mg, fcc In and solid I₂.", "No moments survive from a start with parallel spins.", "The band gap is indirect, from a point near k = (0, 0, 0.9) to the zone-boundary point k = (0, 0, 1.5). At their nearest, the two edges' k-points lie 0.18 Å⁻¹ apart. The least direct gap lies at the zone-boundary point k = (0, 0, 1.5). Here k is in the reciprocal axes of the conventional cell."], "on_the_method": {"known_error": "On compounds with a large volume per atom in our tests, it missed measured formation enthalpies by 0.06 eV per atom and volumes by 1.7% on average. Its competing phases and elements may have used any of our builds. Put on one zero, their energies agreed within 0.13 meV per atom in nine of ten, but about one magnetic run in fifty ended in another state."}}, "run_times": {"relaxation_and_ground_state": ["The learned potential PET-MAD, first guess at the structure, which DFT may not use (10 atoms): 18 s on 4 vCPUs (AMD EPYC).", "Our DFT code, r²SCAN+rVV10 single point, 2 runs (10 atoms): 7 s (16 k-points) and 19 s (3×3×3 k-mesh, spin-polarised) on 4 vCPUs (Intel Xeon).", "Our DFT code, r²SCAN+rVV10 relaxation, 2 runs (10 atoms): 10 s (98 k-points, 2 steps) and 13 s (3×3×3 k-mesh, 6 steps) on 16 vCPUs (Intel Xeon).", "Our DFT code, r²SCAN+rVV10 single point with band energies (10 atoms, 3×3×3 k-mesh, bands at 44 k-points): 17 s on 16 vCPUs (Intel Xeon).", "Our DFT code, r²SCAN+rVV10 single point with band energies, 2 runs (10 atoms, 3×3×3 k-mesh): 12 s (bands at 7 k-points) and 20 s (bands at 18 k-points) on 4 vCPUs (Intel Xeon).", "Our DFT code, r²SCAN+rVV10+SOC single point with band energies, 2 runs (10 atoms, 16 k-points): 28 s (bands at 9 k-points) and 31 s (with a search for the band edges over many further k-points) on 16 vCPUs (Intel Xeon).", "Together these used 31 vCPU-minutes."]}}